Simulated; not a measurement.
{"formula": "TiMn4Sn", "space_group": "F-43m", "property": "Mössbauer parameters", "of": {"nucleus": "119Sn"}, "method": {"name": "r²SCAN", "program": "dft", "known_error": "In our tests its isomer shifts missed 27 measured ones by 0.12 mm/s on average, and its splittings were typically a quarter off, and too large for tin(II)."}, "notes": ["The parameters are for atoms at rest. Velocities are for the γ ray of 23.87 keV. The splitting has the sign of eQVzz, for the excited level's tabulated quadrupole moment Q of −132 mb (Stone, IAEA, INDC(NDS)-0833, 2021).", "The hyperfine field rests on the calculated magnetic order, leaves out its orbital and dipolar parts, and isn't given as a value. At Sb in Pd₂MnSb it was 15% too large (Phys. Rev. C 13, OSTI 7362589).", "The isomer shift is against CaSnO₃ or SnO₂, from the density at the nucleus by a straight line that is fitted to the measured shifts of 27 sites. How well it ranks similar crystals hasn't been tested.", "Spin–orbit coupling is left out, which can move the gradients at and beside Sn. In our tests it moved some heavy elements' by next to nothing, and Bi's in Bi₂Se₃ by over half.", "The gradients are those of the magnetic state, whose order, uneven filling of the orbitals or slight distortion can give a site a gradient or an asymmetry that the structure's symmetry forbids.", "The remaining notes are on the crystal's structure and ground state.", "r²SCAN can give a metal moments that are too large, or that the real one lacks, and can choose the wrong order."], "caution": "The crystal's structure or ground state is in some doubt; see the notes after the results.", "structure": {"cell": {"a": 7.05}, "sites": [["Ti", "4a", 0, 0, 0], ["Mn", "16e", 0.6243, 0.6243, 0.6243], ["Sn", "4c", 0.25, 0.25, 0.25]], "relaxed_in": "r²SCAN", "starting_structure": "a calculated one from the Alexandria database"}, "values": {"sites": {"Sn": {"isomer_shift_mm_per_s": 1.31, "quadrupole_splitting_mm_per_s": 0.16, "Vzz_1e21_V_per_m2": -1.9, "asymmetry": 0, "Vzz_axis": "along ⟨100⟩", "contact_hyperfine_field_T": null}}}, "ground_state": {"method": "r²SCAN", "program": "dft", "energy_above_hull_meV_per_atom": 125, "magnetic_order": "antiferromagnetic"}, "notes_on_the_results": {"notes": ["At Sn the calculation gives a contact hyperfine field of size 16.2 T.", "By Löwdin's projections, Sn's valence shell holds 1.41 s and 3.38 p electrons, of which the p orbital along the axis of Vzz holds 1.13 electrons, and the two across it 1.13 each on average. These counts move charge from anions to cations, so they compare only between sites with like neighbours, and to about 0.03 electron. In our tests an imbalance of under 0.2 electron followed the gradient poorly. In a few test crystals an s electron was worth about +3.6 mm/s of shift, and a p electron −0.4.", "The structure's symmetry would allow no gradient at Sn, but the magnetic order, or a distortion too slight to be shown, breaks that symmetry.", "The remaining notes are on the crystal's structure and ground state.", "In its magnetic order, a distortion strains the crystal by up to 0.5% and shifts atoms by up to 0.03 Å, which is averaged out in the structure that is given."]}, "run_times": {"this_property": ["r²SCAN single point with electric field gradients, 2 runs (12 atoms, spin-polarised): 18 s (490 k-points) and 47 s (1,134 k-points) on 16 vCPUs (AMD EPYC).", "r²SCAN single point (12 atoms, 490 k-points, spin-polarised): 36 s on 16 vCPUs (AMD EPYC).", "Together these used 27 vCPU-minutes."]}}